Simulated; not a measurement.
{"formula": "Sr2RhPd3Sn4", "space_group": "P-4m2", "property": "optical response and colour of a metal", "method": {"name": "r²SCAN", "program": "dft", "known_error": "In our tests on 21 metals, its reflectance near 633 nm missed the measured one by 4 percentage points in the median, but by 19 to 28 in copper, TiN and AuAl₂, and in an earlier test by 38 in VN."}, "notes": ["The spectrum is that of independent particles, without local fields or spin–orbit coupling. The free electrons' damping isn't calculated, but taken as 0.1 eV. The transitions between bands are smeared by 0.1 eV, and their lifetimes, which would smooth peaks and dips, are left out.", "A reflectance is a flat surface's at normal incidence, and the colour is that of its mirror reflection in daylight. They and ε are means over polarisations. The film is free-standing and has that mean ε, and the sunlight is AM1.5G. The sphere is far smaller than the wavelength, and a value for a range is a mean over photon energy.", "The lowest plasmon is taken as the first energy at which ε₁ rises through zero with an ε₂ under 2, or under 5 if that zero is sharp. The strongest peak of energy loss can lie far higher. Over 8 eV ε₁ often grazes zero, so the plasmon can be many eV wide, and another zero could have counted. Its energy hasn't been tested against measurement."], "structure": {"cell": {"a": 4.556, "c": 11.055}, "sites": [["Sr", "2g", 0, 0.5, 0.2462], ["Rh", "1a", 0, 0, 0], ["Pd", "1b", 0.5, 0.5, 0], ["Pd", "2g", 0, 0.5, 0.6354], ["Sn", "1c", 0.5, 0.5, 0.5], ["Sn", "1d", 0, 0, 0.5], ["Sn", "2g", 0, 0.5, 0.878]], "relaxed_in": "r²SCAN", "starting_structure": "a calculated one from the Alexandria database"}, "values": {"unscreened_plasma_energy_of_free_electrons_eV": 4.66, "least_unscreened_plasma_energy_over_polarisations_eV": 3.16, "polarisation_of_plasmon_and_onset": "across c", "lowest_plasmon_eV": 12.06, "interband_onset_eV": null, "reflectance_percent": {"450 nm": 47, "550 nm": 60, "633 nm": 67, "650 nm": 68}, "permittivity_at_633_nm": {"ε1": -9.9, "ε2": 11}, "interband_ε2": {"0.5 eV": 39, "0.75 eV": 50, "1 eV": 37, "1.25 eV": 31, "1.5 eV": 19, "2 eV": 9.8, "3 eV": 5.3, "5 eV": 6.6}, "plasmonic_quality_−ε1/ε2_at_633_nm": 0.92, "colour_CIELAB": {"L*": 82, "a*": 1, "b*": 13, "C*": 13}, "sunlight_absorbed_by_an_opaque_piece_percent": 35, "daylight_through_a_10_nm_film_percent": 42, "width_of_hyperbolic_range_eV": 0.0, "absorption_of_a_small_sphere_in_water_um2_per_um3": {"400 to 700 nm": 34, "700 to 1350 nm": 4.6}, "mean_interband_ε2_from_800_to_2500_nm": 35}, "ground_state": {"method": "r²SCAN", "program": "dft", "energy_above_hull_meV_per_atom": 8, "magnetic_order": "none"}, "notes_on_the_results": {"notes": ["The free electrons' plasma energy is 4.66 eV (5.3 across c and 3.2 along c). The plasmon is given for light polarised across c, where the crystal conducts best. That polarisation's ε₁ first rises through zero at 3.53 eV, but with an ε₂ of 4.6 that is too damped to count as a plasmon. With such a loss a zero counts only if its width is under a fifth of its energy, and this one's width is 1.80 eV. The lowest zero that is sharp, or has little loss, is the plasmon at 12.06 eV.", "Up to 8 eV, the mean ε₂ of the transitions between bands has local peaks of 52 at 0.8 eV and 7.5 at 4.7 eV. For light polarised across c, the ε₂ of the transitions between bands is already over 1 at 0.3 eV, the lowest energy that is looked at, so no onset is given. A clear window, in which it stays under 1 just above the plasmon, is looked for only where the plasmon lies under 5 eV.", "Between 0.5 and 5 eV, a small sphere of it in water absorbs with its most prominent peak at 2.84 eV, where its cross-section for each volume is 52 μm² per μm³ and ε is −2.7 + 5.7i for the polarisation that absorbs most. By 5 eV that cross-section has risen further, to 64. The sphere's plasmon needs ε₁ near −3.5 and a small ε₂.", "From 3.02 eV to 3.52 eV, ε₁ is negative for one polarisation and positive for another, and that is the widest of several such stretches. But to count as hyperbolic it has to be larger in size than ε₂ in both, and no such range is 0.05 eV wide. Within that stretch it comes nearest at 3.30 eV, where ε is −1.2 + 5.0i across c and 1.3 + 5.0i along c."]}, "run_times": {"this_property": ["r²SCAN single point with independent-particle optics (10 atoms, 256 k-points, 128-point k-mesh for the optics, 173 bands, k·p interpolation between the k-points): 2.6 min on 4 vCPUs (AMD EPYC)."]}}